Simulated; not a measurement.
{"property": "how strain changes a hop's barrier", "host": "polar Hf0.5Zr0.5O2 with its cations ordered", "formula": "HfZrO4", "defect": "an interstitial Cu", "symbol": "Cu_i", "method": "Plane-wave PAW DFT, in a supercell of 144 sites with one k-point away from Γ, Gaussian smearing of 0.01 eV and no symmetry, at 0 K and without vibrations, dispersion or spin–orbit coupling. The starts are the lowest form and the highest saddle of the lowest path for long-range travel that a search with elastic bands had found in r²SCAN, without strain and with an older build. r²SCAN relaxed the atoms to 0.005 eV/Å without strain, and to 0.01 at each strain of the series. The saddle, to twice those forces, came from a minimum-mode search that tested its curvature and order once but not its ends, and was mostly followed by relaxations across that mode and our own Newton steps along it. HSE06 and PBEsol each moved the atoms again, without strain. Each method has its own lattice and elastic constants, and its cutoff's middle is 570 eV in r²SCAN, 510 eV in HSE06 and 510 eV in PBEsol. Each relaxed cell was searched for lower electronic states. A strained one starts from the unstrained structure and magnetic order, so another form may come lower under strain. Dipoles come from the stress less the perfect supercell's, averaged over the defect's own symmetry. Charged formation energies have Kumagai and Oba's correction, with r²SCAN's static permittivity and its slope in the strain. Their dipoles take the band edge's own slope, in place of the program's estimated offset. A barrier is a plain difference of energies.", "known_error": "This kind missed its check against measurements. The main methods missed five measured migration volumes, all small, by 93% of their mean size on average. Only one was in a host with a gap, germanium, where r²SCAN has the right sign but over twice the size. No saddle's anisotropy was checked. A migration volume can depend on the supercell's size, mostly in oxides and Ge. In r²SCAN a larger supercell changed 13 of 77 migration volumes by over 10% and 0.5 Å³, with a median of 19% among those. Ten of them were among the 32 in oxides, and two among the five in Ge.", "definitions": "Strain and stress are positive in tension. The conventional cell's a lies along x and its b in the plane of x and y, and tensors are listed as xx, yy, zz, yz, xz and xy. The elastic dipole is minus the formation energy's slope in the strain, with the atoms' chemical potentials fixed. The relaxation volume is that energy's slope in the pressure, where 1 Å³ is 6.24 meV/GPa. It's the crystal's change of volume at a fixed number of sites. An atom's listed neighbours are only its nearest, and may leave out bonds that are over about a tenth longer. A charged defect's values depend on where its electrons go, and have the Fermi level tied to the valence band's top unless they name the conduction band. Where a strain splits either edge, dipoles and slopes take its mean. The barrier is the saddle's energy over the lowest form's, which needn't lie beside it, and leaves out the defect's formation. The migration dipole is the saddle's less the mean over the lowest form's orientations, and a positive migration volume means that pressure raises the barrier. Under biaxial strain the crystal is a film on the named plane with a free face, and under uniaxial stress a bar along the named direction with free sides, both by linear elasticity.", "notes": ["Another saddle on the path lay within 0.15 eV of this one, and could become the highest under strain.", "Another form lay within 0.15 eV of the lowest, and could fall below it under strain.", "This charge needn't be the stable one at a given Fermi level.", "Without strain, one such path runs only along one line, or any equivalent one, and the search found none as low that spreads further."], "host_crystal": {"space_group": "Pc", "a_b_c_Å": {"r²SCAN": [5.265, 5.051, 5.078], "HSE06": [5.256, 5.046, 5.072], "PBEsol": [5.242, 5.034, 5.056]}, "β_in_r²SCAN_degrees": 90.2, "volume_per_atom_Å3": {"r²SCAN": 11.25, "HSE06": 11.21, "PBEsol": 11.12}, "bulk_modulus_GPa": {"r²SCAN": 214, "HSE06": 215, "PBEsol": 215}, "elastic_constants_in_r²SCAN_GPa": {"C11": 374, "C12": 143, "C13": 108, "C15": -1, "C22": 404, "C23": 130, "C25": 3, "C33": 395, "C35": 2, "C44": 92, "C46": -2, "C55": 89, "C66": 130}, "band_gap_eV": {"r²SCAN": 4.47, "HSE06": 5.63, "PBEsol": 3.93}, "gap_under_pressure_meV_per_GPa": {"r²SCAN": 13.0, "HSE06": 10.9, "PBEsol": 14.0}}, "lowest_form": {"charge": 1, "net_spin_μB": 0, "structure_in_r²SCAN": {"point_group_within_0.1_Å": "1", "in_words": "One Cu lies between the sites, with 2 O at 1.87 to 1.94 Å, 3 O at 2.14 to 2.17 Å, 2 Hf at 2.54 to 2.58 Å and 1 Zr at 2.59 Å.", "nearest_atoms_Å": ["Cu 0.00 0.00 0.00", "O -1.32 -0.83 -1.02", "O 0.96 1.33 1.05", "O 0.75 1.34 -1.50", "O 1.42 -1.34 -0.86", "O 0.15 -1.40 1.65", "Hf 2.50 0.35 -0.21", "Hf -0.35 -2.55 -0.21", "Zr -0.73 0.34 2.46"]}, "Bader_charges_and_volumes_in_r²SCAN": "Cu +0.66 e and 8.8 Å³; the perfect host's Hf +2.73 e and 9.8 Å³; the perfect host's O -1.36 e and 12.0 Å³; the perfect host's Zr +2.70 e and 9.9 Å³", "elastic_dipole_eV": {"r²SCAN": [14.9, 10.4, 10.1, -0.6, -1.5, 0.8], "HSE06": [15.5, 10.7, 10.6, -0.6, -1.6, 0.9], "PBEsol": [14.2, 9.9, 9.5, -0.6, -1.5, 0.8]}, "relaxation_volume_Å3": {"r²SCAN": 8.9, "HSE06": 9.3, "PBEsol": 8.3}, "relaxation_volume_with_the_Fermi_level_at_the_conduction_band_Å3": {"r²SCAN": 11.0, "HSE06": 11.1, "PBEsol": 10.6}}, "saddle": {"charge": 1, "net_spin_μB": 0, "structure_in_r²SCAN": {"point_group_within_0.1_Å": "1", "in_words": "One Cu lies between the sites, with 2 O at 1.80 to 1.83 Å, 1 O at 2.06 Å, 1 Zr at 2.40 Å and 1 Hf at 2.40 Å. The host's other largest moves are O by 0.46 Å, Zr by 0.39 Å, Hf by 0.33 Å and O by 0.33 Å.", "nearest_atoms_Å": ["Cu 0.00 0.00 0.00", "O -0.91 1.34 0.79", "O 0.28 -1.80 -0.23", "O 1.97 0.42 0.43", "Hf 1.69 -0.73 -1.54", "Zr -1.82 -0.56 1.46"]}, "Bader_charges_and_volumes_in_r²SCAN": "Cu +0.63 e and 9.9 Å³", "elastic_dipole_eV": {"r²SCAN": [22.5, 12.6, 12.7, 3.7, -7.6, -2.1], "HSE06": [23.6, 12.9, 13.3, 3.9, -8.3, -2.1], "PBEsol": [20.8, 11.3, 11.3, 3.7, -6.5, -1.9]}, "relaxation_volume_Å3": {"r²SCAN": 12.2, "HSE06": 12.8, "PBEsol": 10.8}, "relaxation_volume_with_the_Fermi_level_at_the_conduction_band_Å3": {"r²SCAN": 14.3, "HSE06": 14.6, "PBEsol": 13.1}}, "hop": {"largest_moves_between_its_ends": "Cu by (-1.6, 0.0, -2.5) Å", "barrier_eV": {"r²SCAN": 1.13, "HSE06": 1.18, "PBEsol": 1.12}, "migration_dipole_eV": {"r²SCAN": [7.6, 2.2, 2.6, 3.7, -6.1, -2.1], "HSE06": [8.1, 2.2, 2.8, 3.9, -6.7, -2.1], "PBEsol": [6.6, 1.5, 1.8, 3.7, -5.0, -1.9]}, "migration_volume_Å3": {"r²SCAN": 3.3, "HSE06": 3.5, "PBEsol": 2.5}, "slopes_of_the_barrier": {"meV_per_%_of_biaxial_strain": {"(0 0 1)": {"r²SCAN": -83, "HSE06": -87, "PBEsol": -69}}, "meV_per_%_of_strain_under_uniaxial_stress": {"[1 0 0]": {"r²SCAN": -63, "HSE06": -69, "PBEsol": -57}}}, "classical_rates_with_an_assumed_prefactor_of_1e13_per_s": {"at_400_°C": {"log10_of_hops_per_s": {"r²SCAN": 4.5, "HSE06": 4.1, "PBEsol": 4.6}, "factor_at_1_GPa_of_pressure": {"r²SCAN": 0.7, "HSE06": 0.68, "PBEsol": 0.76}, "range_of_the_methods_in_decades": 0.5}}}, "agreement_of_the_methods": "Each of the defect's volumes and slopes has 3 methods. Of the 7 that aren't close to zero, they agree on every sign, and their range is a median 16% of the largest size.", "series_in_r²SCAN": {"hydrostatic_pressure": {"volume_change_%": [-1.5, 0.0, 1.5], "pressure_GPa": [3.35, 0.0, -3.07], "lowest_form": {"mean_distance_from_Cu_to_its_2_nearest_O_Å": [1.893, 1.904, 1.917]}, "saddle": {"mean_distance_from_Cu_to_its_2_nearest_O_Å": [1.813, 1.815, 1.815]}, "barrier_eV": [1.194, 1.13, 1.061]}, "biaxial_strain_on_(0 0 1)": {"strain_%": [-2.0, -1.0, 0.0, 1.0, 2.0], "stress_GPa": [-10.07, -4.84, 0.0, 4.34, 8.03], "volume_change_per_unit_strain": 1.4, "lowest_form": {"mean_distance_from_Cu_to_its_2_nearest_O_Å": [1.879, 1.89, 1.904, 1.922, 1.943]}, "saddle": {"mean_distance_from_Cu_to_its_2_nearest_O_Å": [1.804, 1.808, 1.815, 1.819, 1.822]}, "barrier_eV": [1.286, 1.21, 1.13, 1.042, 0.949]}, "uniaxial_stress_along_[1 0 0]": {"strain_%": [-1.0, 0.0, 1.0], "stress_GPa": [-3.23, 0.0, 3.01], "volume_change_per_unit_strain": 0.53, "lowest_form": {"mean_distance_from_Cu_to_its_2_nearest_O_Å": [1.9, 1.904, 1.91]}, "saddle": {"mean_distance_from_Cu_to_its_2_nearest_O_Å": [1.814, 1.815, 1.815]}, "barrier_eV": [1.192, 1.13, 1.065]}}, "run_times": ["r²SCAN relaxation and search for lower states of the perfect supercell, in the DFT code (144 atoms): 185 s on 8 vCPUs (AMD EPYC).", "r²SCAN relaxation and search for lower states, in the DFT code (145 atoms): 227 s on 8 vCPUs (AMD EPYC).", "r²SCAN relaxations and searches for lower states under strain of the perfect supercell, in the DFT code, 3 runs (144 atoms): 378 to 863 s each on 8 vCPUs (AMD EPYC).", "r²SCAN relaxations and searches for lower states under strain, in the DFT code (145 atoms): 1,593 s on 8 vCPUs (AMD EPYC).", "r²SCAN saddle search and search for lower states, in the DFT code (145 atoms): 834 s on 8 vCPUs (AMD EPYC).", "r²SCAN saddle searches and searches for lower states under strain, in the DFT code (145 atoms): 2,990 s on 8 vCPUs (AMD EPYC).", "HSE06 relaxation and search for lower states of the perfect supercell, in the DFT code (144 atoms): 38 s on one H100.", "HSE06 relaxation and search for lower states, in the DFT code (145 atoms): 50 s on one H200.", "HSE06 saddle search and search for lower states, in the DFT code (145 atoms): 41 s on one H100.", "PBEsol relaxation and search for lower states of the perfect supercell, in the DFT code (144 atoms): 92 s on 8 vCPUs (AMD EPYC).", "PBEsol relaxation and search for lower states, in the DFT code (145 atoms): 118 s on 8 vCPUs (AMD EPYC).", "PBEsol saddle search and search for lower states, in the DFT code (145 atoms): 189 s on 8 vCPUs (AMD EPYC)."]}